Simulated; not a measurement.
{"material": "amorphous SiO₂/largely crystalline HfO₂ with an oxide layer of 75% Zr and 25% B", "family": "dipole layers between amorphous silica and largely crystalline hafnia", "design": {"dopant": "B", "codopant": "Zr", "share": 75}, "added_cations_1e14_per_cm2": {"B": 1.81, "Zr": 5.44}, "method": "Learned potentials made this structure. NEP89 quenched the two films, and PET-MAD relaxed them, and then, with every mass set to 25 u, melted the middle of the stack at 5000 K, held it at 3200 K for 4.5 ps, cooled it to 1400 K in 9 ps and then to 100 K, and relaxed it. r²SCAN at 500 eV (PAW, Γ point, dipole correction) then relaxed it for up to 12 steps, towards 0.12 eV/Å. Atoms tagged 0 stayed where the potentials put them, and those tagged 2 moved as one body. The undoped stacks' and crystalline oxides' values were calculated beforehand in the DFT code, with the same PAW files. A threshold shift is the vacuum step of a blank, which is the same stack with a layer of HfO₂, less this stack's.", "check_against_measurements": "This method missed its check: for six elements, differences between mean shifts were 0.32 V off, where 0.25 was allowed and predicting no change gives 0.44. That supports a large change's direction, and not its size. The other quantities are unchecked. No measured shift was compared for B. No measured shift was compared for Zr.", "limits": "There is no silicon channel, gate metal or fixed charge, and the layer was put at the interface by hand. The potentials have no explicit long-range electrostatics. PET-MAD's energies favour large dipoles more than r²SCAN's do, so it probably exaggerates differences between layers. The slab's free faces can set its gap. The melt's height is fixed by an assumed volume for each oxide, which the added thickness mostly repeats.", "note": "This is one small glass. Its step scatters from glass to glass by 0.6 to 1.2 V, depending on the layer, so only the mean of many is a prediction. A state's shares are as the DFT code divides it among the atoms, and another division would give other shares.", "zero_of_the_shifts": "The blank only adds HfO₂ to HfO₂, which should shift nothing, yet its vacuum step lies 0.26 ± 0.05 V from that of the stack with no layer, for an unknown cause. So the zero of these shifts is unsure by about that much, and those from the blank were mostly more negative than the measured ones. This layer's mean shift is negative from the blank and positive from the stack with no layer, so the calculation doesn't show which way it moves a threshold.", "threshold_shift_of_all_cells_V": {"mean": -0.106, "standard_error": 0.074, "cells": 128, "mean_from_the_stack_with_no_layer": 0.158}, "r2SCAN": {"vacuum_step_hafnia_less_silica_eV": -1.085, "slab_gap_eV": 3.857, "highest_filled_state_shares": {"O": 0.95, "Si": 0.0, "Hf": 0.05, "Zr": 0.0, "B": 0.0}, "lowest_empty_state_shares": {"O": 0.39, "Si": 0.01, "Hf": 0.06, "Zr": 0.55, "B": 0.0}, "threshold_shift_V": -0.499, "largest_force_left_eV_per_angstrom": 0.382, "dopants": {"B": {"effective_coordination_number": 2.95, "oxygen_bond_angstrom": 1.358, "share_of_its_oxygens_on_Si": 0.33, "share_of_its_oxygens_on_Hf": 0.5}, "Zr": {"effective_coordination_number": 5.58, "oxygen_bond_angstrom": 2.076, "share_of_its_oxygens_on_Si": 0.48, "share_of_its_oxygens_on_Hf": 0.48}}, "Si_O_Si_bridges": 42, "oxygens_on_one_Si": 13, "O_O_bonds": 0}, "structure_from_the_learned_potentials": {"cell_angstrom": [10.5, 10.5, 29.0], "elements": "O O Si O O O O Si O O O Si O O O Si O Si Si O O O O O O O Si O Si Si O O O Si O O Si O Si O Si O O O O Si O O Si O Si O O O O Si O O Si O O Si Si O O Si Si O Si Si O O O Hf O Hf O Hf Hf Hf Hf Hf O O O O O Hf O O O O O O O Hf O Hf O Hf O Hf O O Hf O Hf O Hf O O O Hf O O O O Hf O O O O O Hf O Hf Hf O O O Hf O Hf O O O O Hf O Hf O O O O O O O O Zr Zr B O O O O O B Zr O O Zr O Zr O O Zr O", "tags": "01110110011110011111010011011001010100000110011000001100011110110000110111122212122222121112121122212221112212111122212212121121121111112222212111111111111111111111111", "positions_angstrom": [[8.967, 6.445, 8.223], [0.08, 0.622, 13.377], [4.465, 1.734, 15.089], [4.879, 6.767, 9.81], [9.405, 0.626, 8.109], [8.325, 7.133, 13.082], [9.468, 4.702, 10.378], [9.169, 3.607, 6.354], [5.308, 5.463, 5.396], [9.832, 6.108, 14.677], [7.718, 5.309, 14.626], [7.327, 7.771, 11.957], [3.427, 7.848, 11.727], [7.286, 8.563, 7.987], [1.901, 3.538, 7.636], [0.721, 0.625, 11.845], [4.408, 10.333, 11.446], [2.106, 4.45, 8.951], [9.545, 10.244, 9.439], [2.736, 9.488, 9.703], [4.008, 9.13, 7.476], [3.736, 4.584, 9.016], [6.119, 5.39, 7.828], [0.86, 5.498, 8.897], [2.016, 10.128, 12.21], [6.302, 1.374, 11.1], [3.455, 10.267, 8.472], [4.414, 3.01, 14.084], [3.14, 9.369, 11.256], [6.698, 5.622, 6.276], [3.082, 10.198, 5.314], [8.187, 0.009, 10.231], [2.336, 0.606, 7.648], [7.433, 0.332, 11.608], [7.866, 4.524, 5.929], [9.733, 3.287, 13.524], [9.377, 0.523, 6.482], [7.292, 7.122, 5.92], [1.704, 3.716, 6.034], [3.676, 7.601, 5.18], [1.979, 0.696, 6.053], [0.19, 10.358, 10.549], [5.901, 7.026, 12.178], [3.804, 6.419, 7.36], [4.608, 0.813, 8.994], [3.194, 3.793, 11.698], [4.056, 5.177, 11.778], [8.884, 2.026, 6.03], [8.414, 7.812, 8.898], [9.402, 3.874, 7.939], [4.685, 5.792, 8.551], [0.396, 0.261, 5.905], [1.979, 4.039, 10.543], [0.694, 2.137, 11.428], [2.661, 4.949, 5.471], [9.754, 5.168, 8.844], [0.123, 4.007, 5.672], [0.655, 5.885, 12.48], [9.336, 1.702, 13.745], [5.576, 9.757, 18.283], [7.858, 7.556, 10.424], [7.172, 8.71, 6.353], [0.748, 6.588, 13.919], [3.954, 2.486, 11.112], [8.358, 9.813, 5.984], [4.127, 9.036, 5.859], [3.829, 6.07, 5.777], [2.122, 2.226, 5.477], [4.542, 6.676, 11.402], [4.794, 1.186, 10.619], [5.762, 9.239, 5.687], [9.728, 8.724, 8.945], [8.023, 10.318, 17.711], [8.989, 2.878, 19.632], [4.092, 4.161, 20.159], [3.846, 9.387, 22.285], [0.344, 5.506, 23.765], [2.093, 1.551, 23.388], [7.353, 1.571, 16.826], [7.341, 4.143, 22.295], [5.319, 5.756, 19.722], [2.094, 6.803, 23.393], [9.084, 5.554, 21.813], [7.346, 7.951, 23.82], [9.082, 0.303, 21.802], [0.344, 7.949, 23.815], [3.943, 1.42, 19.671], [0.344, 4.14, 22.29], [7.267, 9.484, 20.188], [3.132, 9.496, 19.778], [7.63, 4.353, 20.127], [5.597, 8.273, 22.004], [0.637, 6.302, 19.238], [2.093, 5.552, 21.809], [2.251, 7.836, 17.893], [9.197, 3.977, 15.898], [7.341, 2.698, 23.817], [7.343, 9.389, 22.285], [9.09, 3.027, 22.001], [9.046, 6.084, 19.518], [9.093, 8.273, 22.001], [0.343, 9.388, 22.286], [7.338, 0.256, 23.759], [9.065, 2.607, 17.66], [7.174, 8.354, 18.084], [0.507, 9.288, 20.266], [9.089, 1.552, 23.387], [5.592, 3.026, 22.003], [1.82, 0.821, 19.63], [5.595, 5.555, 21.811], [3.398, 0.654, 14.543], [3.851, 6.976, 20.0], [6.267, 5.448, 16.259], [5.872, 1.099, 15.533], [3.845, 0.253, 23.758], [2.095, 3.024, 21.998], [0.344, 2.696, 23.81], [9.208, 10.199, 19.546], [5.591, 0.304, 21.799], [3.844, 7.948, 23.815], [0.727, 3.78, 16.145], [2.094, 8.274, 22.001], [10.479, 4.176, 20.075], [5.595, 6.802, 23.398], [4.873, 7.428, 17.334], [4.044, 3.079, 18.431], [5.592, 1.549, 23.388], [0.686, 10.423, 15.865], [2.716, 4.993, 17.408], [0.336, 0.256, 23.758], [5.9, 0.642, 19.712], [7.189, 3.645, 16.326], [0.941, 4.414, 18.148], [7.747, 1.383, 19.925], [2.427, 0.32, 17.497], [1.961, 2.751, 18.732], [7.34, 5.506, 23.775], [9.092, 6.804, 23.397], [3.84, 2.696, 23.817], [3.844, 4.14, 22.292], [2.091, 0.301, 21.805], [9.06, 8.095, 18.875], [3.844, 5.506, 23.767], [4.454, 5.424, 15.328], [7.097, 9.366, 12.236], [3.705, 2.582, 16.364], [0.919, 8.162, 13.869], [2.224, 3.718, 13.001], [0.173, 4.073, 11.852], [2.887, 4.015, 15.035], [1.082, 0.108, 17.123], [9.398, 5.12, 17.716], [7.339, 7.082, 16.595], [5.889, 2.037, 18.19], [3.129, 8.687, 15.668], [0.29, 0.11, 18.188], [8.55, 6.239, 14.11], [1.977, 7.602, 19.887], [8.83, 1.809, 15.258], [1.957, 5.958, 14.829], [3.723, 9.273, 17.788], [10.439, 1.466, 20.102], [3.229, 6.753, 16.407], [7.04, 6.769, 19.394], [5.371, 4.746, 17.966], [1.926, 9.792, 14.505], [8.233, 1.206, 12.687]]}, "structure_after_r2SCAN": {"cell_angstrom": [10.5, 10.5, 29.0], "elements": "O O Si O O O O Si O O O Si O O O Si O Si Si O O O O O O O Si O Si Si O O O Si O O Si O Si O Si O O O O Si O O Si O Si O O O O Si O O Si O O Si Si O O Si Si O Si Si O O O Hf O Hf O Hf Hf Hf Hf Hf O O O O O Hf O O O O O O O Hf O Hf O Hf O Hf O O Hf O Hf O Hf O O O Hf O O O O Hf O O O O O Hf O Hf Hf O O O Hf O Hf O O O O Hf O Hf O O O O O O O O Zr Zr B O O O O O B Zr O O Zr O Zr O O Zr O", "tags": "01110110011110011111010011011001010100000110011000001100011110110000110111122212122222121112121122212221112212111122212212121121121111112222212111111111111111111111111", "positions_angstrom": [[8.967, 6.445, 8.223], [0.149, 0.829, 13.276], [4.344, 2.052, 14.665], [4.838, 6.766, 9.819], [9.405, 0.626, 8.109], [8.294, 7.325, 13.023], [9.387, 4.751, 10.354], [9.169, 3.607, 6.354], [5.308, 5.463, 5.396], [9.797, 6.379, 14.607], [7.737, 5.43, 14.456], [7.263, 7.89, 11.909], [3.356, 7.862, 11.718], [7.286, 8.563, 7.987], [1.901, 3.538, 7.636], [0.72, 0.756, 11.72], [4.43, 10.281, 11.394], [2.134, 4.427, 9.001], [9.485, 10.242, 9.425], [2.701, 9.48, 9.67], [4.008, 9.13, 7.476], [3.77, 4.55, 8.974], [6.119, 5.39, 7.828], [0.86, 5.498, 8.897], [2.02, 10.264, 12.089], [6.245, 1.439, 11.1], [3.455, 10.267, 8.472], [4.193, 3.284, 13.556], [3.115, 9.378, 11.215], [6.698, 5.622, 6.276], [3.082, 10.198, 5.314], [8.069, 0.016, 10.106], [2.336, 0.606, 7.648], [7.416, 0.409, 11.51], [7.866, 4.524, 5.929], [9.711, 3.432, 13.404], [9.377, 0.523, 6.482], [7.292, 7.122, 5.92], [1.704, 3.716, 6.034], [3.676, 7.601, 5.18], [1.979, 0.696, 6.053], [0.076, 10.375, 10.575], [5.847, 7.149, 12.17], [3.804, 6.419, 7.36], [4.608, 0.813, 8.994], [3.343, 3.731, 11.996], [4.075, 5.21, 11.852], [8.884, 2.026, 6.03], [8.414, 7.812, 8.898], [9.402, 3.874, 7.939], [4.685, 5.792, 8.551], [0.396, 0.261, 5.905], [2.079, 4.134, 10.622], [0.641, 2.239, 11.232], [2.661, 4.949, 5.471], [9.754, 5.168, 8.844], [0.123, 4.007, 5.672], [0.554, 6.073, 12.363], [9.348, 1.838, 13.57], [5.395, 10.054, 17.888], [7.808, 7.602, 10.403], [7.172, 8.71, 6.353], [0.65, 6.843, 13.755], [3.839, 2.419, 11.111], [8.358, 9.813, 5.984], [4.127, 9.036, 5.859], [3.829, 6.07, 5.777], [2.122, 2.226, 5.477], [4.498, 6.696, 11.414], [4.75, 1.186, 10.613], [5.762, 9.239, 5.687], [9.722, 8.726, 8.952], [7.854, 10.43, 17.388], [8.796, 3.041, 19.343], [3.882, 4.406, 19.827], [3.596, 9.576, 21.974], [0.094, 5.695, 23.454], [1.843, 1.74, 23.077], [7.173, 1.698, 16.526], [7.091, 4.332, 21.984], [5.022, 6.066, 19.393], [1.844, 6.992, 23.082], [8.834, 5.742, 21.502], [7.096, 8.14, 23.508], [8.832, 0.491, 21.491], [0.094, 8.138, 23.504], [3.77, 1.654, 19.38], [0.093, 4.329, 21.979], [6.993, 9.659, 19.859], [2.94, 9.737, 19.553], [7.447, 4.507, 19.814], [5.346, 8.462, 21.693], [0.4, 6.51, 18.946], [1.842, 5.741, 21.498], [2.066, 8.078, 17.618], [9.072, 4.05, 15.651], [7.091, 2.887, 23.506], [7.093, 9.578, 21.974], [8.84, 3.216, 21.69], [8.797, 6.23, 19.259], [8.843, 8.462, 21.69], [0.092, 9.577, 21.975], [7.088, 0.445, 23.448], [8.895, 2.706, 17.378], [6.902, 8.514, 17.823], [0.252, 9.425, 19.961], [8.839, 1.741, 23.076], [5.342, 3.215, 21.692], [1.623, 1.126, 19.386], [5.345, 5.744, 21.5], [3.245, 0.963, 14.258], [3.542, 7.208, 19.866], [6.156, 5.522, 15.961], [5.776, 1.457, 15.06], [3.595, 0.442, 23.447], [1.845, 3.212, 21.687], [0.094, 2.885, 23.499], [8.988, 10.322, 19.21], [5.341, 0.492, 21.488], [3.594, 8.136, 23.504], [0.655, 3.963, 15.904], [1.844, 8.462, 21.69], [10.272, 4.377, 19.791], [5.345, 6.991, 23.087], [4.702, 7.622, 17.445], [3.912, 3.305, 18.14], [5.341, 1.738, 23.077], [0.516, 10.499, 15.657], [2.562, 5.229, 17.153], [0.085, 0.444, 23.447], [5.703, 0.845, 19.418], [7.06, 3.741, 16.034], [0.77, 4.673, 17.94], [7.557, 1.535, 19.575], [2.244, 0.605, 17.227], [1.804, 3.002, 18.452], [7.09, 5.695, 23.464], [8.842, 6.992, 23.086], [3.59, 2.884, 23.506], [3.594, 4.328, 21.981], [1.84, 0.489, 21.494], [8.81, 8.256, 18.589], [3.593, 5.694, 23.456], [4.324, 5.644, 15.132], [7.07, 9.483, 12.199], [3.693, 2.904, 15.982], [0.867, 8.408, 13.658], [2.008, 3.86, 13.013], [0.218, 4.213, 11.732], [2.523, 4.293, 14.964], [0.902, 0.316, 16.889], [9.226, 5.226, 17.449], [7.064, 7.228, 16.335], [5.71, 2.229, 17.868], [3.17, 8.935, 15.486], [0.121, 0.354, 17.962], [8.541, 6.43, 14.016], [1.702, 7.84, 19.596], [8.736, 1.905, 15.043], [1.864, 6.266, 14.7], [3.514, 9.562, 17.607], [10.261, 1.687, 19.879], [3.2, 7.008, 16.227], [6.83, 6.946, 19.189], [5.23, 4.945, 17.682], [1.873, 10.003, 14.345], [8.327, 1.308, 12.465]]}, "run_times": ["melt and quench of 2 cells with the learned potential PET-MAD, 64 runs (167 atoms): 2,121 to 6,222 s each on 4 vCPUs (AMD EPYC, Intel Xeon).", "r²SCAN relaxation, 128 runs (167 atoms): 126 to 1,137 s each on 16 vCPUs (AMD EPYC, Intel Xeon).", "HSE06 single point, 4 runs (167 atoms): 639 to 1,405 s each on 16 vCPUs (AMD EPYC, Intel Xeon)."]}